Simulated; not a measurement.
{"formula": "W", "space_group": "Im-3m", "property": "the elastic constants, and the bulk, shear and Young's moduli", "method": {"name": "small strains, starting from the crystal as relaxed in LDA", "program": "our DFT code", "run_in": "LDA", "as_run": ["Our DFT code strained the relaxed crystal, in LDA."], "in_general": "The cell is strained slightly along each independent direction, its atoms are relaxed, and the elastic constants are read from the stresses, in the ground state's own method and magnetic order. The moduli are Hill's means for a dense polycrystal at 0 K. They say how a perfect crystal gives at first, and nothing of when it yields or breaks. Our DFT code, VASP or ABINIT gives the forces and stresses, and our own scripts fit the constants to them. Outside our DFT code they also relax the atoms, and they correct VASP's stress for its cutoff."}, "notes": ["Our DFT code strained the relaxed crystal, in LDA."], "structure": {"cell": {"a": 3.135}, "sites": [["W", "2a", 0, 0, 0]], "relaxed_in": "LDA", "starting_structure": "a measured one from the Crystallography Open Database"}, "values": {"bulk_modulus_in_GPa": 339, "shear_modulus_in_GPa": 161, "Young's_modulus_in_GPa": 417}, "notes_on_the_results": {"notes": ["Elastic constants in GPa (atoms relaxed under strains of about 2%): C₁₁ = 574, C₁₂ = 221, C₄₄ = 151.", "A polycrystal, by Hill's mean: bulk modulus 339 GPa, shear modulus 161 GPa, Young's modulus 417 GPa, Poisson's ratio 0.29."]}, "run_times": {"this_calculation": ["Our DFT code, LDA relaxation in a fixed cell for the elastic constants, 2 runs (1 atom, 30×30×30 k-mesh, 1 step): 6 to 11 s each on 4 vCPUs."]}}